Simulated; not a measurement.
{"formula": "La8P3Se4F", "space_group": "R-3m", "property": "optical response and colour of a metal", "method": {"name": "r²SCAN+rVV10", "program": "dft", "known_error": "In our tests on 21 metals, its reflectance near 633 nm missed the measured one by 4 percentage points in the median, but by 19 to 28 in copper, TiN and AuAl₂, and in an earlier test by 38 in VN."}, "notes": ["The spectrum is that of independent particles, without local fields or spin–orbit coupling. The free electrons' damping isn't calculated, but taken as 0.1 eV. The transitions between bands are smeared by 0.1 eV, and their lifetimes, which would smooth peaks and dips, are left out.", "A reflectance is a flat surface's at normal incidence, and the colour is that of its mirror reflection in daylight. They and ε are means over polarisations. The film is free-standing and has that mean ε, and the sunlight is AM1.5G. The sphere is far smaller than the wavelength, and a value for a range is a mean over photon energy. The dip is the lowest clear local minimum from 390 to 750 nm, and its place is only rough.", "r²SCAN+rVV10 misplaces the f levels of La, so the transitions from or to them are unreliable.", "The lowest plasmon is taken as the first energy at which ε₁ rises through zero with an ε₂ under 2, or under 5 if that zero is sharp. The strongest peak of energy loss can lie far higher."], "structure": {"cell": {"a": 8.423, "c": 21.004}, "sites": [["La", "6c", 0, 0, 0.2443], ["La", "18h", 0.1643, 0.8357, 0.0889], ["P", "9d", 0.5, 0, 0.5], ["Se", "3a", 0, 0, 0], ["Se", "9e", 0.5, 0, 0], ["F", "3b", 0, 0, 0.5]], "relaxed_in": "r²SCAN+rVV10", "starting_structure": "a calculated one from the Alexandria database"}, "values": {"unscreened_plasma_energy_of_free_electrons_eV": 2.84, "least_unscreened_plasma_energy_over_polarisations_eV": 2.76, "polarisation_of_plasmon_and_onset": "none, as they are those of the mean ε", "lowest_plasmon_eV": 1.85, "interband_onset_eV": null, "width_of_clear_window_above_plasmon_eV": 0.0, "reflectance_percent": {"450 nm": 23, "550 nm": 13, "633 nm": 9, "650 nm": 12}, "permittivity_at_633_nm": {"ε1": 1.2, "ε2": 1.7}, "dip_in_reflectance": {"wavelength_nm": 610, "reflectance_percent": 9}, "interband_ε2": {"0.5 eV": 65, "0.75 eV": 18, "1 eV": 6.5, "1.25 eV": 4.1, "1.5 eV": 2.8, "2 eV": 1.6, "3 eV": 5.0, "5 eV": 7.1}, "colour_CIELAB": {"L*": 43, "a*": -2, "b*": -20, "C*": 20}, "sunlight_absorbed_by_an_opaque_piece_percent": 53, "daylight_through_a_10_nm_film_percent": 79, "width_of_hyperbolic_range_eV": 0.0, "absorption_of_a_small_sphere_in_water_um2_per_um3": {"400 to 700 nm": 13, "700 to 1350 nm": 27}, "mean_interband_ε2_from_800_to_2500_nm": 14}, "ground_state": {"method": "r²SCAN+rVV10", "program": "dft", "energy_above_hull_meV_per_atom": 73, "magnetic_order": "none"}, "notes_on_the_results": {"notes": ["The free electrons' plasma energy is 2.84 eV (2.8 across c and 3.0 along c). With the transitions between bands, the lowest plasmon lies at 1.85 eV, where the mean ε₁ rises through zero and ε₂, with the free electrons' part, is 1.8. By axis, the lowest plasmons are: 1.86 eV across c and 1.82 eV along c.", "Up to 8 eV, the mean ε₂ of the transitions between bands has a local peak of 9.0 at 5.6 eV. It is already over 1 at 0.3 eV, the lowest energy that is looked at, so no onset is given. It is over 1 at the plasmon, so no clear window, in which it would stay under 1, opens there.", "Between 0.5 and 5 eV, a small sphere of it in water absorbs with its most prominent peak at 1.60 eV, where its cross-section for each volume is 67 μm² per μm³ and ε is −3.3 + 2.3i for the polarisation that absorbs most. The sphere's plasmon needs ε₁ near −3.5 and a small ε₂.", "From 7.08 eV to 7.18 eV, ε₁ is negative for one polarisation and positive for another. But to count as hyperbolic it has to be larger in size than ε₂ in both, and no such range is 0.05 eV wide. Within that stretch it comes nearest at 7.14 eV, where ε is −0.20 + 6.7i across c and 0.26 + 7.1i along c."]}, "run_times": {"this_property": ["r²SCAN+rVV10 single point with independent-particle optics (16 atoms, 5×5×5 k-mesh, 302 bands, k·p interpolation between the k-points): 48 s on 16 vCPUs (AMD EPYC)."]}}